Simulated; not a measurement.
{"formula": "FeNbN", "space_group": "P4/nmm", "property": "relaxed structure and formation energy", "method": {"name": "r²SCAN", "program": "dft", "known_error": "On magnetic metals in our tests, it missed measured formation enthalpies by 0.08 eV per atom and volumes by 2% on average. Its competing phases and elements may have used any of our builds. Put on one zero, their energies agreed within 0.13 meV per atom in nine of ten, but about one magnetic run in fifty ended in another state."}, "notes": ["A learned potential took the relaxation's first steps, and DFT finished it. No distortion of lower symmetry was looked for, except any that an order of spins or orbitals brings, so the crystal may be unstable against one.", "The hull is built from a list of measured and predicted phases of these elements, in the same method. Most of those were relaxed by a learned potential and then loosely by DFT, which in a few left the potential's cell as it was.", "In our tests the cohesive energies of 22 transition metals missed by 0.4 eV per atom on average, and a compound carries its elements' errors in proportion.", "The states at the Fermi level are averaged over about 0.1 eV.", "Our list of phases has no other structure of this formula, so none was compared.", "r²SCAN can give a metal moments that are too large, or that the real one lacks, and can choose the wrong order.", "r²SCAN puts the magnetic metals Cr, Fe and Co too low in energy beside many of their compounds, so this crystal's energy above the hull may be too high."], "values": {"formation_energy_eV_per_atom": -0.822, "energy_above_hull_meV_per_atom": 70, "cohesive_energy_eV_per_atom": 6.12, "band_gap_eV": 0.0, "states_at_fermi_level_per_eV_per_atom": 0.28, "unenhanced_sommerfeld_coefficient_mJ_per_K2_per_mol_of_atoms": 0.65, "density_g_per_cm3": 8.09, "volume_Å3_per_atom": 11.14, "magnetic_order": "ferromagnetic", "kind_of_order_is_decided_in_this_method": true, "net_moment_μB_per_formula_unit": 2.17, "dimensions_of_bonding": 3, "is_polar": false, "nearest_neighbours_Å": {"Fe–N": 2.05, "Nb–N": 2.17}, "neighbours": {"Fe": "1 N at 2.05 Å, 4 Fe at 2.47 Å and 5 Nb (4 at 2.74 and 1 at 2.95 Å)", "Nb": "5 N (4 at 2.17 and 1 at 2.28 Å), 5 Fe (4 at 2.74 and 1 at 2.95 Å) and 8 Nb (4 at 3.03 and 4 at 3.38 Å)", "N": "1 Fe at 2.05 Å and 5 Nb (4 at 2.17 and 1 at 2.28 Å) [NFeNb₅ octahedron, angles 81 to 99°]"}, "lowest_mixture_of_other_formulas": [{"formula": "NbN", "space_group": "P-62m", "share_of_atoms": 0.667, "formation_energy_eV_per_atom": -1.338, "structure_is_by_analogy": true}, {"formula": "Fe", "share_of_atoms": 0.333}], "energy_above_that_mixture_meV_per_atom": 70}, "structure": {"origin_choice": 2, "cell": {"a": 3.03, "c": 7.279}, "sites": [["Fe", "2c", 0.25, 0.25, 0.0849], ["Nb", "2c", 0.25, 0.25, 0.6794], ["N", "2c", 0.25, 0.25, 0.3659]], "relaxed_in": "r²SCAN", "before_relaxation": {"source": "a calculated one from the Alexandria database", "space_group": "P4/nmm", "origin_choice": 2, "cell": {"a": 3.056, "c": 7.299}, "sites": [["Fe", "2c", 0.25, 0.25, 0.085], ["Nb", "2c", 0.25, 0.25, 0.6802], ["N", "2c", 0.25, 0.25, 0.3641]]}}, "notes_on_the_results": {"notes": ["Through its 5 N, Nb shares edges with 8 Nb, and corners with 4 Nb (Nb–N–Nb 162°). That count leaves out Fe.", "The formation energy is relative to ferromagnetic bcc Fe, bcc Nb and N₂ molecules."]}, "run_times": {"relaxation_and_ground_state": ["The learned potential PET-OMat, first guess at the structure, which DFT may not use (6 atoms): 11 s on 4 vCPUs (AMD EPYC).", "r²SCAN single point, 11 runs: from 6 s (6 atoms, 486 k-points, light settings) to 47 s (6 atoms, 1,280 k-points, spin-polarised) on 4 vCPUs, summing to 3.4 min.", "r²SCAN single point, 5 runs (spin-polarised): from 7 s (12 atoms, 256 k-points, light settings) to 10 s (12 atoms, 648 k-points) on 16 vCPUs (AMD EPYC), summing to 39 s.", "r²SCAN relaxation, 5 runs (spin-polarised): from 10 s (6 atoms, 1,280 k-points, 4 steps) to 26 s (12 atoms, 280 k-points, 8 steps) on 16 vCPUs (AMD EPYC), summing to 77 s.", "r²SCAN single point with band energies (6 atoms, 1,296 k-points, bands at 286 k-points, spin-polarised): 9 s on 16 vCPUs (AMD EPYC).", "Together these used 48 vCPU-minutes."]}}